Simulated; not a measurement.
{"formula": "RbZnSbTe3", "space_group": "Cmcm", "property": "Bader charges", "method": {"name": "r²SCAN+rVV10, with Bader's analysis of the density", "program": "our DFT code", "known_error": "In our tests on over 100 crystals, our DFT code's and VASP's mean charges of an element differed by 0.01 e in the median, and by about 0.3 e at most, in perchlorates, where our DFT code's match a calculation with all the electrons."}, "notes": ["A Bader charge is not an oxidation state: in a salt it's usually smaller, and in an alloy it also counts how the atoms share the space.", "Our own script averages the atoms' charges, and gives any maximum of the density on a bond between two like atoms of a non-metal or metalloid to those atoms.", "Electrons between the atoms, as in an electride, count as an atom's unless the density has a maximum there.", "The values leave out spin–orbit coupling."], "caution": "The crystal's structure or ground state is in some doubt; see the notes after the results.", "structure": {"cell": {"a": 4.389, "b": 15.747, "c": 11.586}, "sites": [["Rb", "4c", 0, 0.2571, 0.25], ["Zn", "4c", 0, 0.5473, 0.25], ["Sb", "4a", 0, 0, 0], ["Te", "4c", 0, 0.9444, 0.25], ["Te", "8f", 0, 0.3688, 0.5524]], "relaxed_in": "r²SCAN+rVV10", "starting_structure": "a calculated one, made by putting other elements into a structure from the Materials Project or the Crystallography Open Database and relaxing it with the learned potential PET-OMat"}, "values": {"mean_charges_e": {"Rb": 0.79, "Zn": 0.54, "Sb": 0.71, "Te": -0.68}, "mean_basin_volumes_Å3": {"Rb": 29.1, "Zn": 16.5, "Sb": 24.2, "Te": 43.5}}, "ground_state": {"method": "r²SCAN+rVV10", "program": "our DFT code", "energy_above_hull_meV_per_atom": 0, "magnetic_order": "none"}, "notes_on_the_results": {"notes": ["The remaining notes are on the crystal's structure and ground state.", "The ground state's bands, in r²SCAN+rVV10, touch or overlap only slightly, and that functional can close a real gap."]}, "run_times": {"this_property": ["Our DFT code, r²SCAN+rVV10 single point with Bader charges (12 atoms, 288 k-points): 65 s on 16 vCPUs (Intel Xeon)."]}}